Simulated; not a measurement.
{"material": "amorphous Ta₃₅La₃₄Hf₃₁ oxide", "nominal_atomic_percent": {"Hf": 10.32, "La": 11.31, "O": 66.72, "Ta": 11.65}, "how_its_cells_were_made": "The learned potential PET-MAD-S 1.6 cooled 6 melts of about 99 atoms (starting temperature 4400 to 4500 K) at 96 to 99 K/ps, with its pressure corrected to DFT's, to 45% of their starting temperature, and then to 300 K in a few ps. VASP, in r²SCAN+rVV10 without spin, then relaxed each glass's atoms and volume at 0 K. Springs kept the hot anions from pairing. So fast a quench leaves more disorder than a real glass has, and the composition may really crystallise or unmix.", "cell": "Number 3 of 6. One cell's values scatter about the glass's.", "atoms_in_the_cell": {"Hf": 11, "La": 11, "O": 66, "Ta": 11}, "structure": {"method": "A learned potential's quench, last relaxed in r²SCAN+rVV10 by our DFT code.", "cubic_cell_side_angstrom": 11.086, "positions_angstrom": {"Hf": [[9.27, 3.64, 4.92], [6.28, 4.41, 5.97], [5.77, 10.04, 7.67], [7.15, 1.23, 5.89], [10.1, 7.58, 5.15], [7.2, 7.58, 6.36], [9.06, 9.94, 7.78], [9.47, 1.38, 2.63], [3.12, 9.25, 9.85], [3.09, 6.03, 10.57], [3.75, 4.41, 7.77]], "La": [[3.18, 1.1, 8.25], [9.83, 5.38, 1.82], [3.51, 6.8, 5.18], [6.74, 7.46, 10.21], [2.04, 2.73, 4.72], [7.46, 0.76, 10.75], [1.27, 8.28, 1.66], [8.39, 4.41, 8.72], [5.43, 1.85, 2.86], [7.35, 9.73, 3.07], [0.61, 5.28, 7.23]], "O": [[7.48, 9.91, 6.36], [6.32, 9.09, 0.85], [4.51, 5.56, 9.32], [11.03, 8.3, 3.55], [6.1, 0.05, 4.47], [0.22, 1.23, 3.96], [11.08, 9.18, 8.3], [0.05, 9.64, 11.01], [8.51, 1.76, 4.4], [0.91, 7.61, 6.16], [6.13, 8.02, 7.99], [5.74, 2.4, 0.53], [10.57, 3.48, 8.57], [1.01, 0.47, 7.04], [5.51, 0.84, 7.1], [4.06, 2.88, 9.31], [7.56, 0.88, 2.06], [3.52, 0.94, 4.5], [9.11, 8.0, 6.89], [2.74, 6.07, 7.22], [9.78, 0.93, 0.64], [3.33, 6.85, 1.55], [5.73, 7.86, 3.05], [5.89, 6.44, 5.26], [7.4, 10.45, 8.84], [10.52, 9.76, 5.73], [10.45, 6.32, 8.91], [9.94, 3.39, 2.98], [8.02, 3.2, 6.5], [2.33, 3.08, 7.05], [9.58, 10.51, 3.18], [10.51, 7.15, 0.53], [4.28, 4.59, 0.49], [3.12, 9.58, 0.78], [8.12, 7.59, 4.35], [3.29, 3.0, 2.67], [10.13, 4.14, 11.03], [7.17, 2.64, 9.56], [2.23, 5.26, 3.77], [4.44, 7.8, 10.68], [4.9, 10.4, 2.53], [1.0, 2.08, 0.54], [1.92, 4.69, 9.38], [7.69, 6.32, 1.77], [7.67, 4.77, 4.19], [10.24, 5.56, 5.11], [4.75, 9.23, 5.81], [4.24, 4.53, 5.79], [0.97, 1.89, 9.26], [10.1, 0.42, 9.16], [2.04, 10.91, 9.96], [10.87, 2.97, 6.06], [1.68, 4.81, 0.85], [5.08, 5.18, 2.97], [2.0, 9.98, 5.06], [7.69, 5.78, 6.96], [5.81, 4.06, 7.87], [4.68, 10.39, 9.32], [6.02, 2.65, 4.99], [6.91, 5.14, 10.39], [2.77, 9.35, 7.76], [3.34, 8.68, 3.35], [9.17, 0.85, 6.98], [1.19, 10.44, 2.35], [1.76, 7.64, 10.11], [8.9, 8.54, 9.6]], "Ta": [[0.72, 3.55, 10.46], [0.28, 0.43, 10.64], [5.58, 3.69, 10.22], [4.09, 10.24, 4.34], [1.17, 9.41, 6.78], [6.66, 6.2, 3.31], [10.78, 1.73, 7.61], [3.24, 4.79, 2.2], [10.65, 7.91, 9.87], [0.29, 10.44, 3.93], [4.54, 8.62, 1.56]]}}, "density": {"method": "The volume that VASP's r²SCAN+rVV10 gave after the learned potential's quench.", "known_error": "It was 4% from the measured density (root mean square) in 45 oxide glasses and dense films.", "g_per_cm3": 7.97}, "thermal_conductivity": {"method": "Calculated by the harmonic theory of Allen and Feldman, in r²SCAN+rVV10 without spin, by our plane-wave PAW DFT code. That relaxed the cell's atoms again at its volume, to 0.003 eV/Å, and found its force constants by perturbation theory, at 500 eV and Γ. They were interpolated to 4×4×4 wavevectors, with the long-ranged forces of the Born charges. A mode's diffusivity sums its couplings to the others by the heat flux, and we gave that sum's delta function a Gaussian's standard deviation of 1.1 meV, which is four spacings of the lower half of the modes. The modes have Bose–Einstein statistics, and the structure is frozen at every temperature. Anharmonicity, the long free paths of sound waves, any electrons' heat and a film's interfaces are left out.", "known_error": "It usually reads low, and it failed its check on films. For about 55 bulk oxide glasses at room temperature, it gave a median 0.8 of the measured value, and 0.65 to 1.1 for eight in ten. About a quarter of those were measured as diffusivities, which we multiplied by our own heat capacities. For 19 oxide and nitride films the median was 0.8 too, but that range was 0.5 to 1.6, and it predicted the changes between one laboratory's films no better than assuming none. In–Zn and In–Ga–Zn oxides read 0.45 to 0.75, and no oxide of Hf or Zr could be checked. Other temperatures are nearly unchecked, and the cold values can be much lower still, as Si₃N₄'s was at 100 K.", "at_300_k_w_per_m_k": 0.723, "along_x_y_and_z_at_300_k_w_per_m_k": [0.672, 0.752, 0.746], "by_temperature_w_per_m_k": {"100 K": 0.372, "150 K": 0.503, "200 K": 0.602, "250 K": 0.673, "300 K": 0.723, "400 K": 0.786, "500 K": 0.821, "600 K": 0.842}}, "dielectric_response": {"method": "Perturbation theory in r²SCAN+rVV10 by our DFT code, on a shifted 2×2×2 mesh, with the ions' part from the harmonic modes at Γ. One soft mode can dominate that part in a cell.", "known_error": "These weren't themselves checked against measurements. In 356 oxide cells both constants were a median 2% above those of a method in VASP, whose static constant erred by about 25% against measured oxides. That one was 1.6 to 1.8 times too high for five of nine films with much La or Zr, and only 0.4 to 0.6 of the four highest measured constants, those of Nb₂O₅, SrTa₂O₆, LaLuO₃ and a bismuth borate.", "electronic_dielectric_constant": 4.36, "static_dielectric_constant": 24.2, "mean_born_charges_e": {"Hf": 4.92, "La": 4.35, "O": -2.53, "Ta": 5.91}}, "run_times": ["r²SCAN+rVV10 relaxation, perturbation theory with a field and Allen–Feldman sums in our DFT code (99 atoms): 699 s on 16 vCPUs (AMD EPYC)."]}